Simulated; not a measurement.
{"formula": "Cr5Si", "space_group": "Cmmm", "property": "relaxed structure and formation energy", "method": {"name": "r²SCAN", "program": "dft", "known_error": "On magnetic metals in our tests, it missed measured formation enthalpies by 0.08 eV per atom and volumes by 2% on average. Its competing phases and elements may have used one too. Put on one zero, their energies agreed within 0.13 meV per atom in nine of ten, but about one magnetic run in fifty ended in another state."}, "notes": ["A learned potential took the relaxation's first steps, and DFT finished it. No distortion of lower symmetry was looked for, except any that an order of spins or orbitals brings, so the crystal may be unstable against one.", "The hull is built from a list of measured and predicted phases of these elements, in the same method. Most of those were relaxed by a learned potential and then loosely by DFT, which in a few left the potential's cell as it was.", "In our tests the cohesive energies of 22 transition metals missed by 0.4 eV per atom on average, and a compound carries its elements' errors in proportion.", "The states at the Fermi level are averaged over about 0.1 eV.", "A label such as Cr1 counts that element's sites, in the structure's order.", "Our list of phases has no other structure of this formula, so none was compared.", "r²SCAN puts the magnetic metals Cr, Fe and Co too low in energy beside many of their compounds, so one that has been made can seem unstable, most of all where that element is among its competing phases. In our tests, the formation energies of CoSb, Co₂P, Zr₂Co, HfCo₂, FeGe, FeSi and Cr₃Si lay about 0.1 to 0.2 eV per atom above measured ones, but those of Pt's alloys with Cr or Fe (CrPt₃, FePt, FePt₃ and Fe₃Pt) lay about as far below.", "r²SCAN can give a metal moments that are too large, or that the real one lacks, and can choose the wrong order."], "structure": {"cell": {"a": 4.105, "b": 8.723, "c": 4.113}, "sites": [["Cr", "2a", 0, 0, 0], ["Cr", "4i", 0, 0.3323, 0], ["Cr", "4j", 0, 0.1706, 0.5], ["Si", "2c", 0.5, 0, 0.5]], "relaxed_in": "r²SCAN", "before_relaxation": {"source": "a calculated one from the Alexandria database", "space_group": "Cmmm", "cell": {"a": 4.009, "b": 8.565, "c": 4.034}, "sites": [["Cr", "2a", 0, 0, 0], ["Cr", "4i", 0, 0.3293, 0], ["Cr", "4j", 0, 0.1749, 0.5], ["Si", "2c", 0.5, 0, 0.5]]}}, "values": {"formation_energy_eV_per_atom": -0.063, "energy_above_hull_meV_per_atom": 44, "cohesive_energy_eV_per_atom": 3.75, "band_gap_eV": 0.0, "states_at_fermi_level_per_eV_per_atom": 0.78, "unenhanced_sommerfeld_coefficient_mJ_per_K2_per_mol_of_atoms": 1.84, "density_g_per_cm3": 6.5, "volume_Å3_per_atom": 12.27, "magnetic_order": "antiferromagnetic", "kind_of_order_is_decided_in_this_method": true, "net_moment_μB_per_formula_unit": 0.0, "dimensions_of_bonding": 3, "is_polar": false, "nearest_neighbours_Å": {"Cr–Cr": 2.48, "Cr–Si": 2.52}, "neighbours": {"Cr1": "10 Cr (4 at 2.52, 4 at 2.54 and 2 at 2.90 Å) and 4 Si at 2.91 Å", "Cr2": "12 Cr (6 at 2.49 to 2.52 and 6 at 2.90 to 2.93 Å) and 2 Si at 2.52 Å", "Cr3": "11 Cr (6 at 2.48 to 2.54 and 5 at 2.91 to 2.98 Å) and 3 Si (2 at 2.54 and 1 at 2.87 Å)", "Si": "14 Cr (8 at 2.52 to 2.54 and 6 at 2.87 to 2.91 Å)"}, "lowest_mixture_of_other_formulas": [{"formula": "Cr3Si", "space_group": "Pm-3n", "share_of_atoms": 0.667, "formation_energy_eV_per_atom": -0.161, "structure_is_from": "the Materials Project"}, {"formula": "Cr", "share_of_atoms": 0.333}], "energy_above_that_mixture_meV_per_atom": 44}, "notes_on_the_results": {"notes": ["The formation energy is relative to antiferromagnetic bcc Cr and diamond Si."]}, "run_times": {"relaxation_and_ground_state": ["The learned potential PET-OMat, first guess at the structure, which DFT may not use (6 atoms): 11 s on 4 vCPUs (Intel Xeon).", "r²SCAN single point, 37 runs: from 4 s (6 atoms, 144 k-points, spin-polarised) to 77 s (12 atoms, 288 k-points, spin-polarised, light settings) on 4 vCPUs, summing to 11 min.", "r²SCAN single point, 2 runs (12 atoms, spin-polarised, light settings): 9 s (240 k-points) and 16 s (288 k-points) on 16 vCPUs.", "r²SCAN relaxation, 2 runs (6 atoms, 640 k-points): 13 s (6 steps) and 2.1 min (spin-polarised, 9 steps) on 4 vCPUs (Intel Xeon).", "r²SCAN relaxation, 2 runs: 7 s (6 atoms, 640 k-points, 7 steps) and 27 s (12 atoms, 294 k-points, spin-polarised, 9 steps) on 16 vCPUs (AMD EPYC).", "r²SCAN single point, 12 runs (spin-polarised, light settings): from 30 s (6 atoms, 480 k-points) to 3.7 min (12 atoms, 320 k-points) on 4 vCPUs, summing to 20 min.", "r²SCAN single point with band energies (12 atoms, 600 k-points, bands at 275 k-points, spin-polarised): 79 s on 4 vCPUs (Intel Xeon 6975P-C).", "Together these used 2.5 vCPU-hours."]}}